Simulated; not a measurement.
{"formula": "Ga2GeSe4", "space_group": "Cccm", "property": "relaxed structure and formation energy", "method": {"name": "r²SCAN", "program": "dft", "known_error": "On compounds other than oxides and halides in our tests, it missed measured formation enthalpies by 0.06 eV per atom and volumes by 1.6% on average. Its competing phases and elements may have used any of our builds. Put on one zero, their energies agreed within 0.13 meV per atom in nine of ten, but about one magnetic run in fifty ended in another state."}, "notes": ["A learned potential took the relaxation's first steps, and DFT finished it. No distortion of lower symmetry was looked for, except any that an order of spins or orbitals brings, so the crystal may be unstable against one.", "The hull is built from a list of measured and predicted phases of these elements, in the same method. Most of those were relaxed by a learned potential and then loosely by DFT, which in a few left the potential's cell as it was.", "A label such as Se1 counts that element's sites, in the structure's order.", "The formation energy is relative to α-Ga, diamond Ge and trigonal Se.", "Our list of phases has no other structure of this formula, so none was compared.", "The gap in r²SCAN is typically 20 to 30% too narrow, by our tests."], "values": {"formation_energy_eV_per_atom": -0.443, "energy_above_hull_meV_per_atom": 128, "cohesive_energy_eV_per_atom": 3.25, "band_gap_eV": 1.64, "gap_is_direct": false, "least_direct_gap_eV": 1.81, "density_g_per_cm3": 5.18, "volume_Å3_per_atom": 24.19, "magnetic_order": "none", "dimensions_of_bonding": 3, "is_polar": false, "nearest_neighbours_Å": {"Ga–Se": 2.41, "Ge–Se": 3.05}, "neighbours": {"Ga": "4 Se (1 at 2.41, 2 at 2.42 and 1 at 2.45 Å) [GaSe₄ tetrahedron, angles 98 to 121°]", "Ge": "8 Se (4 at 3.05 and 4 at 3.13 Å)", "Se1": "2 Ga at 2.42 Å (81° apart) and 2 Ge at 3.13 Å", "Se2": "2 Ga at 2.41 and 2.45 Å (82° apart) and 2 Ge at 3.05 Å"}, "shortest_distances_of_other_pairs_Å": {"Ga–Ga": 3.13, "Ga–Ge": 3.79}, "lowest_mixture_of_other_formulas": [{"formula": "Ga2Se3", "space_group": "Cc", "share_of_atoms": 0.714, "formation_energy_eV_per_atom": -0.704, "structure_is_from": "the Materials Project"}, {"formula": "GeSe2", "space_group": "P2_1/c", "share_of_atoms": 0.214, "formation_energy_eV_per_atom": -0.317, "structure_is_from": "the Materials Project"}, {"formula": "Ge", "share_of_atoms": 0.071}], "energy_above_that_mixture_meV_per_atom": 128}, "structure": {"cell": {"a": 6.282, "b": 10.39, "c": 10.378}, "sites": [["Ga", "8l", 0.002, 0.2659, 0], ["Ge", "4a", 0, 0, 0.25], ["Se", "8k", 0.25, 0.25, 0.1778], ["Se", "8l", 0.2253, 0.926, 0]], "relaxed_in": "r²SCAN", "before_relaxation": {"source": "a guess, made by putting other elements into another crystal's structure, and relaxing or resizing it with learned potentials", "space_group": "Cccm", "cell": {"a": 6.277, "b": 10.39, "c": 10.382}, "sites": [["Ga", "8l", 0.002, 0.2662, 0], ["Ge", "4a", 0, 0, 0.25], ["Se", "8k", 0.25, 0.25, 0.1779], ["Se", "8l", 0.2247, 0.9263, 0]]}}, "notes_on_the_results": {"notes": ["Through its 4 Se, Ga shares edges with 2 Ga and 2 Ge, and corners with 4 Ge. Through its 8 Se, Ge shares edges with 4 Ga and 2 Ge, and corners with 8 Ga and 4 Ge.", "The relaxed crystal is itself among the listed phases, one built by analogy with a form of PbGa₂Se₄.", "No moments survive from a start with parallel spins.", "The band gap is indirect, from the zone-boundary point k = (0, 0, 0.5) to a point near k = (0.31, 1, 0). The least direct gap lies at a point near k = (0.29, 1, 0). Here k is in the reciprocal axes of the conventional cell."]}, "run_times": {"relaxation_and_ground_state": ["The learned potential PET-MAD, first guess at the structure, which DFT may not use (14 atoms): 15 s on 4 vCPUs (AMD EPYC).", "r²SCAN single point (14 atoms, 32 k-points, spin-polarised): 23 s on 4 vCPUs (AMD EPYC).", "r²SCAN relaxation (14 atoms, 32 k-points, 5 steps): 26 s on 4 vCPUs (AMD EPYC).", "r²SCAN relaxation (14 atoms, 108 k-points, 3 steps): 11 s on 16 vCPUs (AMD EPYC).", "r²SCAN single point with band energies, 2 runs (14 atoms, 32 k-points): 12 s (bands at 56 k-points) and 15 s (bands at 54 k-points) on 16 vCPUs (AMD EPYC).", "r²SCAN single point with band energies, 4 runs (14 atoms, 32 k-points): from 14 s (bands at 4 k-points) to 21 s (bands at 21 k-points) on 4 vCPUs (AMD EPYC), summing to 72 s.", "Together these used 19 vCPU-minutes."]}}